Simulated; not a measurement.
{"formula": "C10H7N3O5Zn", "space_group": "Cc", "property": "spin–orbit splittings at the band edges", "method": {"name": "r²SCAN with spin–orbit coupling", "program": "dft", "known_error": "In our tests on 11 semiconductors with no atom heavier than tellurium, r²SCAN's split-off energies were typically 5% under the measured ones (in Carrier and Wei, arXiv:cond-mat/0403409), while its gaps are usually too narrow, and its spin splittings have had only one test against measurement (Sakano et al., arXiv:1205.3005)."}, "notes": ["The bands, and so the gap, were made self-consistent with spin–orbit coupling, with no atom moved.", "Coordinates of k are in the reciprocal axes of the conventional cell.", "The remaining notes are on the crystal's structure and ground state.", "The gap in r²SCAN+rVV10 is typically 20 to 30% too narrow, by our tests."], "values": {"r²SCAN_gap_without_the_coupling_eV": 3.7, "r²SCAN_gap_with_the_coupling_eV": 3.7, "valence_top_at": "near k = (0, 0.5, 0.04)", "conduction_bottom_at": "near k = (0.5, 0, 0)", "valence_spin_splitting_meV": 3, "conduction_spin_splitting_meV": 0}, "structure": {"cell": {"a": 11.214, "b": 10.023, "c": 9.801, "beta": 117.21}, "sites": [["Zn", "4a", 0.0009, 0.065, -0.005], ["C", "4a", 0.0129, 0.2589, 0.1872], ["C", "4a", 0.0419, 0.3797, 0.5621], ["C", "4a", 0.0759, 0.3362, 0.4498], ["C", "4a", 0.1489, 0.369, 0.853], ["C", "4a", 0.1707, 0.0563, 0.8377], ["C", "4a", 0.2708, 0.436, 0.7474], ["C", "4a", 0.3129, 0.0906, 0.8745], ["C", "4a", 0.345, 0.136, 0.7612], ["C", "4a", 0.4117, 0.0854, 0.0271], ["C", "4a", 0.4763, 0.1744, 0.7995], ["O", "4a", 0.0816, 0.0518, 0.7015], ["O", "4a", 0.13, 0.2621, 0.2047], ["O", "4a", 0.1521, 0.0387, 0.9553], ["O", "4a", 0.3988, 0.2975, 0.2885], ["O", "4a", 0.4186, 0.3069, 0.5806], ["N", "4a", 0.1467, 0.3922, 0.7143], ["N", "4a", 0.268, 0.3967, 0.9641], ["N", "4a", 0.3441, 0.4399, 0.896], ["H", "4a", 0.064, 0.33, 0.8644], ["H", "4a", 0.1778, 0.3077, 0.4778], ["H", "4a", 0.2673, 0.1412, 0.6437], ["H", "4a", 0.301, 0.4652, 0.6621], ["H", "4a", 0.3105, 0.2758, 0.2794], ["H", "4a", 0.3791, 0.3308, 0.1868], ["H", "4a", 0.3853, 0.0547, 0.1154]], "relaxed_in": "r²SCAN+rVV10", "starting_structure": "a measured one from the Crystallography Open Database"}, "ground_state": {"method": "r²SCAN+rVV10", "program": "dft", "energy_above_hull_meV_per_atom": 206, "magnetic_order": "none"}, "notes_on_the_results": {"notes": ["Without the coupling, neither edge is a threefold level that lies clear of the other bands, so no split-off energy is given.", "Spins at the valence edge: the band's two branches lie 2.9 meV apart. The edge is a valley away from the k-points at which time reversal makes them meet, so it has no linear coefficient.", "Spins at the conduction edge: the band's two branches lie within 1 meV of each other. The edge is a valley away from the k-points at which time reversal makes them meet, so it has no linear coefficient."]}, "run_times": {"this_property": ["r²SCAN single point (52 atoms, 18 k-points): 27 s on 4 vCPUs (AMD EPYC).", "r²SCAN single point (52 atoms, 100 k-points): 27 s on 16 vCPUs (AMD EPYC).", "r²SCAN single point with band energies, 3 runs (52 atoms, 18 k-points): from 15 s (bands at 15 k-points) to 27 s (bands at 57 k-points) on 16 vCPUs (AMD EPYC), summing to 61 s.", "r²SCAN+SOC single point with band energies (52 atoms, 18 k-points, with a search for the band edges over many further k-points): 1.8 min on 16 vCPUs (AMD EPYC).", "Together these used 54 vCPU-minutes."]}}